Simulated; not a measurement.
{"formula": "Rb2F13", "space_group": "P-1", "property": "magnetocrystalline anisotropy and orbital moments", "method": {"name": "r²SCAN with spin–orbit coupling, by second variation with a local stand-in for r²SCAN's exchange–correlation kernel in the spins' response", "program": "dft", "known_error": "Our tests hardly cover such a crystal, and so don't give its error."}, "notes": ["These values belong to the calculated collinear order, which may well not be the real one, and another order would have others.", "Orbital moments are means over a site's atoms, within atomic spheres, in second variation, and positive where parallel to the atom's spin.", "The finest k-mesh has 320 points, with 135 empty bands and a smearing of 0.05 eV.", "The anisotropy is for 0 K, and includes the dipolar energy. We haven't tested the orbital moments against measurements.", "An element's sites are numbered as they come in the structure.", "The remaining notes are on the crystal's structure and ground state.", "DFT overbinds the F₃⁻ ion. In our test of the free ion, F⁻ and F₂ bind by 1.03 eV in CCSD(T), but by 1.76 in r²SCAN and 1.24 in HSE06. So a crystal that holds it can seem more stable than it is, by about that difference for each ion. In our tests on three salts of Br₃⁻ and I₃⁻, which are measured from the solid halogens, r²SCAN and HSE06 differed by under 0.1 eV, against 0.6 to 0.7 for those of F₃⁻.", "Where the moments lie on non-metals, the gap in r²SCAN can be far narrower than a hybrid functional's.", "r²SCAN can choose the wrong magnetic order, or give one to a crystal that really has none."], "caution": "Some of these results are doubtful; see the notes after them.", "values": {"anisotropy_constant_MJ_per_m3": 0.011, "anisotropy_energy_meV_per_magnetic_atom": 0.008, "easy_axis": "[1 −0.01 −0.44]", "hard_axis": "[−0.29 1 −0.33]", "direction_is_clear_of_the_known_error": false, "orbital_moments_μB": {"spins along [1 −0.01 −0.44]": {"F3": 0.0}, "spins along [1 0.60 0.51]": {"F3": 0.004}}}, "structure": {"cell": {"a": 4.723, "b": 6.203, "c": 8.805, "alpha": 94.05, "beta": 103.18, "gamma": 106.26}, "sites": [["Rb", "2i", 0.4289, 0.9667, 0.7456], ["F", "1a", 0, 0, 0], ["F", "2i", 0.3327, 0.4409, 0.7854], ["F", "2i", 0.1349, -0.0002, 0.4307], ["F", "2i", 0.2025, 0.3856, 0.4129], ["F", "2i", 0.2094, 0.6169, 0.4098], ["F", "2i", 0.141, 0.7771, -0.0238], ["F", "2i", 0.6397, 0.5582, 0.8704]], "relaxed_in": "r²SCAN", "starting_structure": "a calculated one from the Alexandria database"}, "ground_state": {"method": "r²SCAN", "program": "dft", "energy_above_hull_meV_per_atom": 25, "magnetic_order": "ferromagnetic", "kind_of_order_is_decided_in_this_method": false}, "notes_on_the_results": {"notes": ["These values may be far off, even in sign, since it is an insulator in which F's moment isn't that of a d shell.", "Spin–orbit coupling is added to the collinear state by second variation. In r²SCAN the spin moments within atomic spheres are F3 0.49 μB. Without spin–orbit coupling, and on a rough k-mesh, the gap is about 2.3 eV.", "The easiest direction comes out as [1 −0.01 −0.44]. Spins along [1 0.60 0.51] cost 0.0080 meV per magnetic atom more, and along [−0.29 1 −0.33], the hardest, 0.0084. The barrier between the first two is K = 0.0107 MJ/m³. K is less than semilocal functionals usually miss by in an insulator, so which direction is easier isn't settled.", "In meV per magnetic atom, the energy along [1 0.60 0.51] less that along [1 −0.01 −0.44] is made of +0.0047 from spin–orbit coupling in second variation and +0.0033 from the dipolar fields of every atom's moment, an anion's too (without a sample's shape). Half the change in each element's spin–orbit energy is Rb −0.0005, F +0.0052. That splits what two elements cause together equally between them, and would add up to the first part if second order were exact.", "The remaining notes are on the crystal's structure and ground state.", "The crystal's relaxation moved far from the starting structure.", "The magnetic order is undecided, since the lowest states are too close to rank with confidence."]}, "run_times": {"this_property": ["r²SCAN single point with force-theorem magnetic anisotropy, 2 runs (15 atoms, 40 k-points, spin-polarised): 29 s and 2.7 min (320-point k-mesh for the non-self-consistent bands) on 16 vCPUs (Intel Xeon).", "pymatgen, Ewald sums of magnetic dipoles: 1 s on 4 vCPUs (AMD EPYC).", "Together these used 52 vCPU-minutes."]}}